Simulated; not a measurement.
{"formula": "YMg2Ag2Sn2", "space_group": "R-3m", "property": "Mössbauer parameters", "of": {"nucleus": "119Sn"}, "method": {"name": "r²SCAN", "program": "dft", "known_error": "In our tests its isomer shifts missed 27 measured ones by 0.12 mm/s on average, and its splittings were typically a quarter off, and too large for tin(II)."}, "notes": ["The parameters are for atoms at rest. Velocities are for the γ ray of 23.87 keV. The splitting has the sign of eQVzz, for the excited level's tabulated quadrupole moment Q of −132 mb (Stone, IAEA, INDC(NDS)-0833, 2021).", "The isomer shift is against CaSnO₃ or SnO₂, from the density at the nucleus by a straight line that is fitted to the measured shifts of 27 sites. How well it ranks similar crystals hasn't been tested.", "Spin–orbit coupling is left out, which can move the gradients at and beside Sn. In our tests it moved some heavy elements' by next to nothing, and Bi's in Bi₂Se₃ by over half."], "values": {"sites": {"Sn": {"isomer_shift_mm_per_s": 1.86, "quadrupole_splitting_mm_per_s": -0.42, "Vzz_1e21_V_per_m2": 5.02, "asymmetry": 0, "Vzz_axis": "along c (towards a neighbouring Mg)"}}}, "structure": {"cell": {"a": 4.625, "c": 24.924}, "sites": [["Y", "3a", 0, 0, 0], ["Mg", "6c", 0, 0, 0.1384], ["Ag", "6c", 0, 0, 0.4411], ["Sn", "6c", 0, 0, 0.2641]], "relaxed_in": "r²SCAN", "starting_structure": "a calculated one from the Alexandria database"}, "ground_state": {"method": "r²SCAN", "program": "dft", "energy_above_hull_meV_per_atom": 44, "magnetic_order": "none"}, "notes_on_the_results": {"notes": ["By Löwdin's projections, Sn's valence shell holds 1.54 s and 3.68 p electrons, of which the p orbital along the axis of Vzz holds 1.20 electrons, and the two across it 1.24 each on average. These counts move charge from anions to cations, so they compare only between sites with like neighbours, and to about 0.03 electron. In our tests an imbalance of under 0.2 electron followed the gradient poorly. In a few test crystals an s electron was worth about +3.6 mm/s of shift, and a p electron −0.4."]}, "run_times": {"this_property": ["r²SCAN single point with electric field gradients (7 atoms, 2,916 k-points): 11 s on 16 vCPUs (AMD EPYC).", "r²SCAN single point with electric field gradients (7 atoms, 1,372 k-points): 20 s on 4 vCPUs (AMD EPYC).", "r²SCAN single point (7 atoms, 578 k-points): 18 s on 4 vCPUs (AMD EPYC).", "Together these used 5.5 vCPU-minutes."]}}